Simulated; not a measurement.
{"formula": "HfCo", "space_group": "Pm-3m", "property": "a calculation that gave no result", "of": "relaxed structure and ground state", "method": {"name": "rVV10", "program": "VASP 6.6.1", "in_general": "The crystal is relaxed with density functional theory in VASP, a plane-wave PAW code, using rVV10, a nonlocal van der Waals functional, with spin. DFT starts from a learned potential's guess (PET-MAD or PET-OMat) where that lies near the starting structure, and from the starting structure too where the guess goes far. A few collinear magnetic orders are tried wherever a moment survives, and the relaxation keeps the starting symmetry unless such an order lowers it. All this is at 0 K, for perfectly ordered crystals, without zero-point energy, spin–orbit coupling or a Hubbard U. VASP gives the energies, forces and stresses, and our own optimiser moves the atoms and the cell, with the stress corrected for the finite cutoff."}, "notes": ["Its times may leave out other runs that it had begun."], "structure": {"relaxed_in": null, "starting_structure": "a measured one from the Crystallography Open Database", "before_relaxation": {"space_group": "Pm-3m", "cell": {"a": 3.164}, "sites": [["Hf", "1a", 0, 0, 0], ["Co", "1b", 0.5, 0.5, 0.5]]}}, "notes_on_the_results": {"notes": ["The electrons settled in another state when the bands were calculated."]}, "run_times": {"this_calculation": ["VASP, rVV10 single point, 27 runs: from 14 s (2 atoms, 1,372 k-points, light settings) to 56 min (8 atoms, 864 k-points, spin-polarised) on 16 vCPUs, summing to 5.7 h.", "The learned potential PET-OMat, finite-difference Hessian to precondition DFT's relaxation, 18 runs: from 6 s (2 atoms) to 15 s (8 atoms) on 4 vCPUs, summing to 2.7 min.", "VASP, rVV10 relaxation, 19 runs: from 49 s (2 atoms, 3,456 k-points, 3 steps) to 4.5 h (8 atoms, 864 k-points, spin-polarised, 13 steps) on 16 vCPUs, summing to 21 h.", "VASP, rVV10 single point with band energies, 3 runs (2 atoms, 3,456 k-points, bands at 140 k-points, spin-polarised): 1.7 to 1.8 min each on 16 vCPUs (AMD EPYC), summing to 5.2 min.", "Together these used 431 vCPU-hours."]}}